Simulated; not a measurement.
{"material": "amorphous SiO₂/largely crystalline HfO₂ with an oxide layer of 75% Sn and 25% Ag", "family": "dipole layers between amorphous silica and largely crystalline hafnia", "design": {"dopant": "Sn", "codopant": "Ag", "share": 25}, "added_cations_1e14_per_cm2": {"Ag": 1.81, "Sn": 5.44}, "method": "Learned potentials made this structure. NEP89 quenched the two films, and PET-MAD relaxed them, and then, with every mass set to 25 u, melted the middle of the stack at 5000 K, held it at 3200 K for 4.5 ps, cooled it to 1400 K in 9 ps and then to 100 K, and relaxed it. r²SCAN at 500 eV (PAW, Γ point, dipole correction) then relaxed it for up to 12 steps, towards 0.12 eV/Å. Atoms tagged 0 stayed where the potentials put them, and those tagged 2 moved as one body. The undoped stacks' and crystalline oxides' values were calculated beforehand in the DFT code, with the same PAW files. A threshold shift is the vacuum step of a blank, which is the same stack with a layer of HfO₂, less this stack's.", "check_against_measurements": "This method missed its check: for six elements, differences between mean shifts were 0.32 V off, where 0.25 was allowed and predicting no change gives 0.44. That supports a large change's direction, and not its size. The other quantities are unchecked. No measured shift was compared for Ag. No measured shift was compared for Sn.", "limits": "There is no silicon channel, gate metal or fixed charge, and the layer was put at the interface by hand. The potentials have no explicit long-range electrostatics. PET-MAD's energies favour large dipoles more than r²SCAN's do, so it probably exaggerates differences between layers. The slab's free faces can set its gap. The melt's height is fixed by an assumed volume for each oxide, which the added thickness mostly repeats.", "note": "This is one small glass. Its step scatters from glass to glass by 0.6 to 1.2 V, depending on the layer, so only the mean of many is a prediction. A state's shares are as the DFT code divides it among the atoms, and another division would give other shares.", "zero_of_the_shifts": "The blank only adds HfO₂ to HfO₂, which should shift nothing, yet its vacuum step lies 0.26 ± 0.05 V from that of the stack with no layer, for an unknown cause. So the zero of these shifts is unsure by about that much, and those from the blank were mostly more negative than the measured ones. This layer's mean shift is negative from the blank and positive from the stack with no layer, so the calculation doesn't show which way it moves a threshold.", "threshold_shift_of_all_cells_V": {"mean": -0.268, "standard_error": 0.071, "cells": 116, "mean_from_the_stack_with_no_layer": 0.018}, "left_out_of_the_mean_because": "the gap was under 0.2 eV", "r2SCAN": {"vacuum_step_hafnia_less_silica_eV": -2.125, "slab_gap_eV": 0.098, "highest_filled_state_shares": {"O": 0.68, "Si": 0.02, "Hf": 0.01, "Sn": 0.01, "Ag": 0.27}, "lowest_empty_state_shares": {"O": 0.74, "Si": 0.03, "Hf": 0.01, "Sn": 0.03, "Ag": 0.19}, "threshold_shift_V": 0.201, "largest_force_left_eV_per_angstrom": 0.059, "dopants": {"Ag": {"effective_coordination_number": 3.28, "oxygen_bond_angstrom": 2.321, "share_of_its_oxygens_on_Si": 0.6, "share_of_its_oxygens_on_Hf": 0.8}, "Sn": {"effective_coordination_number": 4.28, "oxygen_bond_angstrom": 2.006, "share_of_its_oxygens_on_Si": 0.33, "share_of_its_oxygens_on_Hf": 0.62}}, "Si_O_Si_bridges": 42, "oxygens_on_one_Si": 12, "O_O_bonds": 0}, "structure_from_the_learned_potentials": {"cell_angstrom": [10.5, 10.5, 29.0], "elements": "O O O O O Si O Si O O O O Si O Si O Si O Si O O O O Si O Si Si Si O Si O O O Si O Si Si O Si Si O O Si O O Si O Si O O O O O O O Si Si O O O O Si O O O O O O Si O O Si O O O O Hf O Hf Hf Hf Hf O O O O O O O Hf O O O O O O Hf O Hf Hf O O O O O O Hf O O O O Hf O Hf O O O Hf O Hf O O O O Hf O O O O O Hf Hf Hf O O Hf Hf O O Hf O Hf Hf Hf Sn O Sn Sn Sn O O Ag Sn Sn O O O O Ag O O O O O O", "tags": "111010001010100110011111111010010001111111010010001100111010000001000010112111222221212221211121221211112122112121212222221122122212111112112112111111111111111111111", "positions_angstrom": [[3.505, 2.312, 9.458], [2.318, 7.547, 9.627], [6.03, 5.549, 11.588], [7.817, 4.798, 7.931], [1.357, 5.26, 10.942], [1.522, 1.25, 6.181], [5.402, 3.393, 7.674], [4.64, 0.647, 6.312], [6.535, 8.139, 11.453], [2.52, 8.545, 5.361], [4.287, 4.811, 9.707], [1.077, 5.396, 6.661], [4.197, 0.899, 9.311], [9.558, 6.74, 7.892], [8.636, 4.002, 6.775], [9.562, 1.274, 9.6], [2.049, 6.756, 11.009], [3.071, 0.876, 6.066], [10.462, 2.067, 8.534], [9.758, 9.083, 13.886], [1.069, 7.708, 11.866], [3.608, 6.455, 14.443], [6.761, 10.498, 12.392], [0.252, 4.173, 10.496], [10.055, 3.142, 11.579], [9.594, 0.2, 13.735], [6.097, 9.083, 12.662], [1.106, 8.886, 6.078], [7.599, 6.687, 9.736], [4.436, 5.568, 5.679], [0.708, 10.421, 5.618], [0.825, 3.151, 9.414], [4.964, 9.688, 5.678], [10.241, 6.297, 6.473], [1.336, 2.779, 5.575], [6.325, 1.377, 11.695], [4.462, 5.176, 11.27], [5.282, 0.924, 10.551], [4.448, 3.023, 13.482], [9.243, 1.78, 11.144], [3.53, 6.46, 11.599], [9.528, 5.044, 9.918], [2.011, 4.146, 6.207], [9.607, 0.581, 12.145], [1.316, 8.785, 7.705], [4.153, 4.334, 8.159], [3.451, 1.827, 13.935], [5.995, 3.208, 6.15], [0.04, 7.7, 5.695], [4.352, 5.691, 7.3], [6.506, 8.467, 14.15], [0.43, 6.064, 14.167], [7.597, 3.036, 6.044], [9.241, 5.176, 5.806], [3.16, 10.102, 9.407], [0.504, 1.936, 15.672], [7.176, 6.677, 11.296], [9.753, 3.099, 7.516], [8.437, 6.521, 12.318], [5.626, 4.54, 5.285], [3.855, 8.33, 7.599], [4.02, 8.399, 5.97], [4.667, 7.1, 5.234], [5.421, 1.825, 5.546], [1.115, 1.322, 7.726], [5.812, 2.344, 12.903], [2.792, 3.655, 7.56], [5.012, 0.698, 7.896], [2.661, 8.774, 8.622], [3.067, 4.83, 5.165], [3.97, 3.998, 12.288], [8.626, 5.834, 8.861], [3.938, 7.773, 18.161], [3.871, 0.137, 18.168], [2.203, 2.021, 23.833], [2.176, 5.863, 16.666], [3.949, 9.362, 19.69], [5.701, 8.273, 19.902], [7.453, 8.419, 23.406], [2.201, 5.832, 22.311], [0.452, 8.42, 23.409], [0.453, 3.168, 23.408], [7.453, 6.946, 22.018], [9.147, 0.28, 20.184], [0.452, 9.67, 21.824], [2.189, 8.297, 19.94], [0.453, 1.697, 22.019], [5.704, 7.274, 23.832], [0.453, 4.42, 21.826], [5.734, 6.778, 18.472], [9.2, 9.713, 23.78], [0.435, 0.172, 18.313], [7.401, 5.357, 18.144], [9.161, 8.257, 19.913], [9.201, 2.021, 23.832], [2.231, 0.27, 20.228], [3.953, 8.418, 23.41], [7.451, 1.696, 22.018], [5.7, 1.49, 18.371], [5.702, 5.832, 22.31], [9.171, 5.566, 20.151], [2.213, 5.519, 19.959], [5.694, 5.558, 20.147], [7.496, 0.149, 18.109], [2.202, 7.272, 23.835], [9.041, 6.278, 16.288], [5.701, 0.583, 22.308], [9.202, 7.272, 23.834], [5.711, 0.288, 20.108], [0.398, 0.981, 14.367], [3.95, 4.418, 21.827], [0.404, 9.346, 19.732], [7.452, 9.669, 21.823], [9.135, 6.764, 18.465], [3.95, 9.668, 21.825], [5.695, 2.978, 19.947], [2.2, 9.714, 23.783], [2.202, 0.583, 22.309], [0.453, 6.946, 22.019], [9.202, 0.584, 22.307], [5.702, 2.023, 23.833], [5.702, 4.464, 23.785], [4.481, 9.057, 12.849], [0.096, 5.235, 18.046], [7.452, 3.168, 23.409], [3.952, 1.696, 22.02], [0.412, 7.818, 18.154], [3.952, 6.945, 22.022], [7.45, 4.419, 21.825], [2.199, 4.463, 23.785], [7.427, 4.044, 19.718], [9.202, 5.833, 22.31], [7.449, 9.398, 19.681], [5.762, 6.455, 16.212], [7.424, 2.665, 18.152], [2.17, 1.503, 18.614], [3.979, 4.042, 19.68], [9.202, 4.462, 23.782], [2.232, 3.016, 20.077], [9.221, 1.525, 18.442], [5.703, 9.714, 23.782], [0.43, 4.092, 19.718], [4.527, 8.144, 14.585], [3.952, 3.168, 23.41], [7.388, 5.074, 16.014], [4.356, 5.16, 17.974], [10.064, 7.365, 13.05], [4.025, 5.297, 15.952], [3.717, 0.883, 15.658], [0.74, 3.508, 15.364], [7.434, 7.922, 18.093], [7.409, 2.457, 15.312], [0.331, 5.321, 15.956], [2.157, 6.867, 18.457], [3.53, 9.462, 15.574], [9.615, 1.759, 16.48], [3.896, 2.612, 18.199], [8.248, 0.614, 14.49], [7.54, 9.605, 15.972], [0.52, 2.664, 18.348], [9.171, 3.007, 19.961], [5.518, 1.3, 16.318], [1.944, 1.456, 16.433], [4.778, 3.817, 14.897], [7.652, 2.092, 11.127]]}, "structure_after_r2SCAN": {"cell_angstrom": [10.5, 10.5, 29.0], "elements": "O O O O O Si O Si O O O O Si O Si O Si O Si O O O O Si O Si Si Si O Si O O O Si O Si Si O Si Si O O Si O O Si O Si O O O O O O O Si Si O O O O Si O O O O O O Si O O Si O O O O Hf O Hf Hf Hf Hf O O O O O O O Hf O O O O O O Hf O Hf Hf O O O O O O Hf O O O O Hf O Hf O O O Hf O Hf O O O O Hf O O O O O Hf Hf Hf O O Hf Hf O O Hf O Hf Hf Hf Sn O Sn Sn Sn O O Ag Sn Sn O O O O Ag O O O O O O", "tags": "111010001010100110011111111010010001111111010010001100111010000001000010112111222221212221211121221211112122112121212222221122122212111112112112111111111111111111111", "positions_angstrom": [[3.466, 2.302, 9.47], [2.318, 7.555, 9.638], [5.972, 5.505, 11.602], [7.817, 4.798, 7.931], [1.325, 5.242, 10.954], [1.522, 1.25, 6.181], [5.402, 3.393, 7.674], [4.64, 0.647, 6.312], [6.536, 8.085, 11.53], [2.52, 8.545, 5.361], [4.257, 4.785, 9.707], [1.077, 5.396, 6.661], [4.168, 0.882, 9.279], [9.558, 6.74, 7.892], [8.636, 4.002, 6.775], [9.494, 1.305, 9.57], [2.009, 6.744, 11.0], [3.071, 0.876, 6.066], [10.462, 2.067, 8.534], [9.53, 9.017, 13.792], [0.994, 7.691, 11.835], [3.307, 6.483, 14.415], [6.615, 10.475, 12.352], [0.226, 4.148, 10.506], [9.985, 3.123, 11.57], [9.415, 0.123, 13.631], [6.001, 9.037, 12.688], [1.106, 8.886, 6.078], [7.579, 6.661, 9.752], [4.436, 5.568, 5.679], [0.708, 10.421, 5.618], [0.83, 3.12, 9.445], [4.964, 9.688, 5.678], [10.241, 6.297, 6.473], [1.336, 2.779, 5.575], [6.235, 1.405, 11.728], [4.404, 5.154, 11.267], [5.182, 1.003, 10.569], [4.289, 2.991, 13.468], [9.154, 1.788, 11.107], [3.488, 6.443, 11.601], [9.523, 5.025, 9.904], [2.011, 4.146, 6.207], [9.469, 0.534, 12.063], [1.316, 8.785, 7.705], [4.153, 4.334, 8.159], [3.275, 1.794, 13.872], [5.995, 3.208, 6.15], [0.04, 7.7, 5.695], [4.352, 5.691, 7.3], [6.381, 8.496, 14.208], [0.303, 6.058, 14.181], [7.597, 3.036, 6.044], [9.241, 5.176, 5.806], [3.136, 10.114, 9.397], [0.208, 1.866, 15.614], [7.134, 6.614, 11.304], [9.753, 3.099, 7.516], [8.385, 6.399, 12.324], [5.626, 4.54, 5.285], [3.855, 8.33, 7.599], [4.02, 8.399, 5.97], [4.667, 7.1, 5.234], [5.421, 1.825, 5.546], [1.115, 1.322, 7.726], [5.702, 2.329, 12.962], [2.792, 3.655, 7.56], [5.012, 0.698, 7.896], [2.661, 8.774, 8.622], [3.067, 4.83, 5.165], [3.881, 3.96, 12.249], [8.626, 5.834, 8.861], [3.608, 7.709, 18.062], [3.548, 0.078, 18.058], [1.865, 1.928, 23.741], [1.851, 5.728, 16.647], [3.62, 9.299, 19.601], [5.362, 8.196, 19.824], [7.114, 8.326, 23.314], [1.863, 5.739, 22.219], [0.114, 8.327, 23.317], [0.114, 3.075, 23.316], [7.115, 6.853, 21.926], [8.807, 0.193, 20.084], [0.114, 9.577, 21.732], [1.869, 8.211, 19.864], [0.115, 1.604, 21.927], [5.365, 7.181, 23.74], [0.115, 4.327, 21.734], [5.408, 6.716, 18.403], [8.862, 9.62, 23.688], [0.119, 0.094, 18.23], [7.07, 5.292, 18.032], [8.837, 8.174, 19.827], [8.863, 1.928, 23.74], [1.91, 0.184, 20.126], [3.615, 8.326, 23.318], [7.113, 1.603, 21.926], [5.376, 1.442, 18.305], [5.363, 5.739, 22.218], [8.822, 5.479, 20.052], [1.881, 5.438, 19.852], [5.366, 5.476, 20.052], [7.201, 0.063, 17.999], [1.864, 7.179, 23.743], [8.729, 6.257, 16.174], [5.363, 0.49, 22.216], [8.864, 7.179, 23.742], [5.388, 0.209, 19.994], [0.172, 0.896, 14.32], [3.612, 4.325, 21.735], [0.084, 9.26, 19.649], [7.114, 9.576, 21.73], [8.806, 6.697, 18.384], [3.612, 9.576, 21.733], [5.368, 2.906, 19.854], [1.862, 9.621, 23.691], [1.863, 0.49, 22.217], [0.114, 6.854, 21.927], [8.864, 0.491, 22.215], [5.364, 1.93, 23.741], [5.363, 4.371, 23.693], [4.39, 8.969, 12.823], [-0.291, 5.137, 17.953], [7.114, 3.075, 23.317], [3.614, 1.603, 21.928], [0.097, 7.728, 18.075], [3.614, 6.852, 21.93], [7.112, 4.326, 21.733], [1.861, 4.37, 23.693], [7.109, 3.974, 19.634], [8.864, 5.74, 22.218], [7.119, 9.307, 19.601], [5.455, 6.46, 16.106], [7.121, 2.589, 18.077], [1.847, 1.434, 18.531], [3.657, 3.975, 19.587], [8.863, 4.369, 23.69], [1.902, 2.94, 19.962], [8.908, 1.444, 18.4], [5.364, 9.621, 23.69], [0.095, 4.006, 19.63], [4.35, 8.098, 14.59], [3.614, 3.075, 23.318], [7.07, 5.082, 15.919], [4.08, 5.094, 17.873], [9.987, 7.312, 12.995], [3.696, 5.284, 15.888], [3.452, 0.851, 15.607], [0.334, 3.439, 15.276], [7.102, 7.853, 18.019], [7.358, 2.424, 15.259], [0.005, 5.253, 15.909], [1.842, 6.804, 18.384], [3.292, 9.435, 15.47], [9.289, 1.607, 16.376], [3.58, 2.554, 18.096], [7.989, 0.579, 14.293], [7.179, 9.715, 15.932], [0.18, 2.588, 18.23], [8.852, 2.917, 19.894], [5.274, 1.235, 16.231], [1.658, 1.428, 16.354], [4.527, 3.816, 14.88], [7.562, 2.11, 11.157]]}, "run_times": ["melt and quench of 2 cells with the learned potential PET-MAD, 64 runs (165 atoms): 2,189 to 5,012 s each on 4 vCPUs (AMD EPYC, Intel Xeon).", "r²SCAN relaxation, 127 runs (165 atoms): 136 to 1,533 s each on 16 vCPUs (AMD EPYC, Intel Xeon).", "HSE06 single point, 4 runs (165 atoms): 758 to 1,166 s each on 16 vCPUs (Intel Xeon)."]}